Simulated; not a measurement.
{"material": "LaS on Ge(001)", "family": "metallic compounds on silicon and germanium", "design": {"semiconductor": "Ge", "face": "(001)", "contact": "LaS"}, "name": "LaS on Ge(001)", "semiconductor": "Ge", "semiconductor_face": "(001)", "contact": "LaS", "contact_structure": "relaxed from COD 1539531", "contact_space_group": "Fm-3m", "spin": "none, so any magnetic order is left out", "terminating_element": null, "segregated_element": null, "method": "Periodic cells of alternating semiconductor and contact, each with two interfaces and its own orientation of the contact, which takes the strain. The learned potential PET-MAD chose each cell's endings and arrangement. Our DFT code then relaxed all but the semiconductor's middle in r²SCAN (PAW, 480 eV). A barrier joins r²SCAN's Fermi level to the bulk's HSE06 band edges through the electrostatic potential in that middle, with spin–orbit coupling in the valence edge. It and the interface energy are means of the cell's two interfaces. The interface energy is against the bulk semiconductor and the strained contact, whose strain energy is the learned potential's, at the chemical potentials given, which are in the middle of any range that is left free, and against the pure element for any added atoms. That with no reservoir has each cell at the potentials that favour it least, of those that the two crystals allow. A relaxation has settled once its forces are under 0.12 eV/Å and the next step promises under 0.03 eV, or once they are under 0.35 eV/Å and two steps have gained under 0.03 eV.", "check_against_measurements": {"summary": "This method failed its comparison with measurements on such contacts. Against published barriers of 12 compound contacts on Si and Ge, half of them sputtered nitrides and most with one reading, it was 0.30 eV off (root mean square). The difference between two contacts was 0.36 eV off, which is worse than the 0.26 eV of predicting none, and had the right sign in only 7 of 18 pairs that differ by 0.2 eV or more. Three of the nitrides, including the worst miss, had an amorphous layer at the interface, which the calculation lacks, but it fails without them too. SiGe and interface energies are unchecked. So these values are this method's, and aren't known to be a real contact's.", "properties": {}}, "known_limit": "In the comparison with measurements, six of the seven contacts on Ge whose electron barriers were calculated under 0.35 eV measure 0.49 to 0.60 eV. So a low calculated electron barrier on Ge, or a high one for holes, is probably not a real contact's.", "notes": ["every interface is clean and at 0 K; the search lets the outer 3 to 4 Å of each crystal mix, which for a reactive metal can take up most or all of the contact, as that may be only 11 Å thick", "the search is short and can miss the lowest arrangement, and the barriers have no image lowering or band bending", "the k-mesh is shifted to leave out the zone's centre, so states at a band's very edge aren't sampled; a negative barrier means that the Fermi level lies in the band, and its size is rough", "VASP supplied the band edges' small steps from the k-mesh to the true extrema, and the spin–orbit shift"], "caution": "Some of these results are doubtful; see the notes after them.", "electron_barrier_eV": 0.56, "hole_barrier_eV": 0.09, "hse06_band_gap_eV": 0.65, "interface_energy_J_per_m2": 0.53, "interface_energy_with_no_reservoir_J_per_m2": 0.73, "values_are": "means over the cells", "cells_without_a_result": 0, "barrier_standard_error_eV": 0.13, "barrier_standard_error_is": "from these cells' scatter", "chemical_potentials_against_the_elements_eV": {"Ge": 0.0, "La": -2.44, "S": -2.44}, "cells": [{"contact_face": "(100)", "contact_strains_percent": [-3.6, -3.6], "area_angstrom2": 64.4, "formula": "Ge68La20S20", "electron_barrier_eV": 0.57, "hole_barrier_eV": 0.08, "interface_energy_J_per_m2": 0.29, "k_mesh": [4, 4, 1], "largest_force_eV_per_angstrom": 0.102, "relaxation_settled": true, "thickest_mixed_layer_angstrom": 0.0, "contact_atoms": 40, "contact_atoms_over_3.6_angstrom_from_the_semiconductors": 28, "structure_from_the_learned_potential": {"lattice_angstrom": [[8.027, 0.0, 0.0], [0.0, 8.027, 0.0], [-2.034, -2.021, 40.506]], "species": ["La", "La", "S", "S", "S", "S", "La", "La", "S", "S", "S", "S", "La", "La", "La", "La", "Ge", "Ge", "Ge", "Ge", "Ge", "Ge", "Ge", "Ge", "Ge", "Ge", "Ge", "Ge", "Ge", "Ge", "Ge", "Ge", "Ge", "Ge", "Ge", "Ge", "Ge", "Ge", "Ge", "Ge", "Ge", "Ge", "Ge", "Ge", "Ge", "Ge", "Ge", "Ge", "Ge", "Ge", "Ge", "Ge", "Ge", "Ge", "Ge", "Ge", "Ge", "Ge", "Ge", "Ge", "Ge", "Ge", "Ge", "Ge", "Ge", "Ge", "Ge", "Ge", "Ge", "Ge", "Ge", "Ge", "Ge", "Ge", "Ge", "Ge", "Ge", "Ge", "Ge", "Ge", "Ge", "Ge", "Ge", "Ge", "La", "La", "La", "La", "S", "S", "S", "S", "La", "La", "S", "S", "S", "S", "La", "La", "La", "La", "La", "La", "S", "S", "S", "S"], "cartesian_positions_angstrom": [[6.031, 4.021, -18.769], [6.032, 8.034, -18.801], [4.018, 6.029, -18.592], [0.017, 6.029, -18.592], [0.017, 2.014, -18.594], [4.019, 2.014, -18.594], [2.018, 8.034, -18.694], [2.018, 4.021, -18.66], [6.031, 4.019, -15.959], [6.031, 8.033, -15.979], [2.018, 4.02, -15.718], [2.018, 8.033, -15.74], [7.995, 2.012, -15.119], [4.069, 2.014, -15.116], [7.995, 6.029, -15.119], [4.069, 6.031, -15.116], [7.323, 8.034, -12.768], [7.323, 4.02, -12.768], [4.74, 4.021, -12.763], [4.74, 8.034, -12.764], [7.91, 6.028, -11.393], [7.91, 2.015, -11.392], [4.151, 6.027, -11.389], [4.151, 2.014, -11.388], [2.015, 6.026, -10.106], [2.015, 2.012, -10.104], [6.032, 6.029, -9.824], [6.032, 2.015, -9.823], [2.014, 8.03, -8.625], [2.014, 4.02, -8.626], [6.027, 8.034, -8.445], [6.027, 4.022, -8.445], [0.042, 4.016, -7.109], [0.042, 8.031, -7.108], [3.982, 0.005, -7.108], [3.982, 4.016, -7.108], [3.998, 6.023, -5.683], [3.998, 2.01, -5.681], [0.018, 6.023, -5.682], [0.018, 2.01, -5.681], [6.02, 2.007, -4.257], [6.02, 6.02, -4.257], [2.007, 2.007, -4.257], [2.007, 6.02, -4.257], [6.02, 4.013, -2.838], [6.02, 8.027, -2.838], [2.007, 4.013, -2.838], [2.007, 8.027, -2.838], [0.0, 0.0, -1.419], [0.0, 4.013, -1.419], [4.013, 0.0, -1.419], [4.013, 4.013, -1.419], [0.0, 2.007, 0.0], [0.0, 6.02, 0.0], [4.013, 2.007, 0.0], [4.013, 6.02, 0.0], [2.007, 6.02, 1.419], [2.007, 2.007, 1.419], [6.02, 6.02, 1.419], [6.02, 2.007, 1.419], [2.007, 8.027, 2.838], [2.007, 4.013, 2.838], [6.02, 8.027, 2.838], [6.02, 4.013, 2.838], [4.013, 4.013, 4.257], [4.013, 0.0, 4.257], [8.027, 4.013, 4.257], [8.027, 0.0, 4.257], [4.011, 6.02, 5.751], [4.008, 2.006, 5.627], [8.024, 6.02, 5.751], [8.021, 2.006, 5.627], [2.0, 2.001, 6.996], [6.013, 2.001, 6.996], [2.004, 6.018, 7.237], [6.017, 6.018, 7.237], [6.013, 3.893, 8.544], [2.0, 3.893, 8.543], [2.002, 0.112, 8.551], [6.015, 0.111, 8.552], [8.019, 3.295, 9.918], [4.006, 3.295, 9.917], [8.021, 0.714, 9.927], [4.007, 0.713, 9.926], [6.005, 3.971, 12.266], [1.988, 3.971, 12.266], [1.989, 0.047, 12.285], [6.006, 0.047, 12.285], [3.996, 6.018, 12.871], [8.009, 6.018, 12.894], [3.995, 2.012, 13.114], [8.008, 2.012, 13.135], [3.995, 6.018, 15.82], [8.009, 6.019, 15.855], [1.987, 8.02, 15.755], [6.003, 8.02, 15.755], [1.987, 4.019, 15.762], [6.003, 4.019, 15.762], [3.996, 2.006, 15.93], [8.009, 2.006, 15.961], [1.987, 4.012, 18.834], [1.987, 8.018, 18.832], [6.007, 4.012, 18.834], [6.007, 8.018, 18.832], [8.009, 6.016, 18.836], [8.009, 2.003, 18.91], [3.996, 6.016, 18.76], [3.996, 2.003, 18.835]]}, "structure_relaxed_in_r2scan": {"lattice_angstrom": [[8.027, 0.0, 0.0], [0.0, 8.027, 0.0], [-2.032, -2.014, 40.464]], "species": ["La", "La", "S", "S", "S", "S", "La", "La", "S", "S", "S", "S", "La", "La", "La", "La", "Ge", "Ge", "Ge", "Ge", "Ge", "Ge", "Ge", "Ge", "Ge", "Ge", "Ge", "Ge", "Ge", "Ge", "Ge", "Ge", "Ge", "Ge", "Ge", "Ge", "Ge", "Ge", "Ge", "Ge", "Ge", "Ge", "Ge", "Ge", "Ge", "Ge", "Ge", "Ge", "Ge", "Ge", "Ge", "Ge", "Ge", "Ge", "Ge", "Ge", "Ge", "Ge", "Ge", "Ge", "Ge", "Ge", "Ge", "Ge", "Ge", "Ge", "Ge", "Ge", "Ge", "Ge", "Ge", "Ge", "Ge", "Ge", "Ge", "Ge", "Ge", "Ge", "Ge", "Ge", "Ge", "Ge", "Ge", "Ge", "La", "La", "La", "La", "S", "S", "S", "S", "La", "La", "S", "S", "S", "S", "La", "La", "La", "La", "La", "La", "S", "S", "S", "S"], "cartesian_positions_angstrom": [[6.03, 4.02, -18.781], [6.03, 8.033, -18.827], [4.019, 6.028, -18.538], [0.014, 6.028, -18.537], [0.014, 2.012, -18.539], [4.019, 2.012, -18.54], [2.017, 8.033, -18.716], [2.017, 4.02, -18.664], [6.03, 4.019, -15.968], [6.03, 8.033, -15.999], [2.017, 4.019, -15.712], [2.017, 8.033, -15.746], [7.995, 2.009, -15.213], [4.065, 2.009, -15.211], [7.995, 6.028, -15.214], [4.065, 6.028, -15.212], [7.338, 8.031, -12.772], [7.338, 4.018, -12.771], [4.721, 4.018, -12.771], [4.72, 8.031, -12.772], [7.912, 6.024, -11.392], [7.912, 2.011, -11.392], [4.145, 6.024, -11.392], [4.145, 2.011, -11.392], [2.014, 6.025, -10.092], [2.014, 2.01, -10.093], [6.028, 6.024, -9.826], [6.028, 2.009, -9.826], [2.012, 8.031, -8.627], [2.012, 4.017, -8.628], [6.025, 8.03, -8.448], [6.025, 4.016, -8.45], [0.044, 4.016, -7.112], [0.044, 8.028, -7.111], [3.978, 0.002, -7.11], [3.978, 4.016, -7.111], [3.995, 6.022, -5.684], [3.995, 2.009, -5.685], [0.02, 6.022, -5.684], [0.02, 2.009, -5.685], [6.02, 2.007, -4.257], [6.02, 6.02, -4.257], [2.007, 2.007, -4.257], [2.007, 6.02, -4.257], [6.02, 4.013, -2.838], [6.02, 8.027, -2.838], [2.007, 4.013, -2.838], [2.007, 8.027, -2.838], [0.0, 0.0, -1.419], [0.0, 4.013, -1.419], [4.013, 0.0, -1.419], [4.013, 4.013, -1.419], [0.0, 2.007, 0.0], [0.0, 6.02, 0.0], [4.013, 2.007, 0.0], [4.013, 6.02, 0.0], [2.007, 6.02, 1.419], [2.007, 2.007, 1.419], [6.02, 6.02, 1.419], [6.02, 2.007, 1.419], [2.007, 8.027, 2.838], [2.007, 4.013, 2.838], [6.02, 8.027, 2.838], [6.02, 4.013, 2.838], [4.013, 4.013, 4.257], [4.013, 0.0, 4.257], [8.027, 4.013, 4.257], [8.027, 0.0, 4.257], [4.012, 6.02, 5.747], [4.01, 2.006, 5.632], [8.025, 6.02, 5.747], [8.023, 2.006, 5.631], [2.002, 2.005, 7.003], [6.016, 2.006, 7.003], [2.004, 6.02, 7.221], [6.018, 6.02, 7.221], [6.014, 3.902, 8.548], [2.001, 3.902, 8.548], [2.001, 0.11, 8.551], [6.014, 0.11, 8.551], [8.02, 3.319, 9.927], [4.006, 3.318, 9.925], [8.02, 0.696, 9.929], [4.007, 0.696, 9.928], [6.01, 3.973, 12.367], [1.991, 3.974, 12.368], [1.991, 0.044, 12.375], [6.01, 0.044, 12.375], [4.0, 6.021, 12.87], [8.014, 6.021, 12.907], [4.0, 2.011, 13.128], [8.013, 2.011, 13.159], [3.999, 6.021, 15.826], [8.012, 6.021, 15.879], [1.991, 8.024, 15.7], [6.006, 8.024, 15.7], [1.991, 4.019, 15.705], [6.007, 4.019, 15.706], [3.999, 2.008, 15.944], [8.012, 2.008, 15.99], [1.99, 4.015, 18.815], [1.99, 8.026, 18.814], [6.006, 4.015, 18.816], [6.006, 8.025, 18.814], [8.012, 6.02, 18.814], [8.011, 2.007, 18.906], [3.998, 6.02, 18.721], [3.998, 2.007, 18.814]]}}, {"contact_face": "(100)", "contact_strains_percent": [-3.6, -3.6], "area_angstrom2": 80.5, "formula": "Ge95La25S25", "electron_barrier_eV": 0.79, "hole_barrier_eV": -0.14, "interface_energy_J_per_m2": 0.47, "k_mesh": [4, 4, 1], "largest_force_eV_per_angstrom": 0.089, "relaxation_settled": true, "thickest_mixed_layer_angstrom": 0.0, "contact_atoms": 50, "contact_atoms_over_3.6_angstrom_from_the_semiconductors": 34, "structure_from_the_learned_potential": {"lattice_angstrom": [[4.013, 8.027, 0.0], [-8.027, 4.013, 0.0], [-3.891, -2.361, 43.626]], "species": ["S", "S", "S", "La", "La", "La", "S", "La", "S", "La", "S", "S", "S", "S", "La", "S", "La", "La", "La", "La", "Ge", "Ge", "Ge", "Ge", "Ge", "Ge", "Ge", "Ge", "Ge", "Ge", "Ge", "Ge", "Ge", "Ge", "Ge", "Ge", "Ge", "Ge", "Ge", "Ge", "Ge", "Ge", "Ge", "Ge", "Ge", "Ge", "Ge", "Ge", "Ge", "Ge", "Ge", "Ge", "Ge", "Ge", "Ge", "Ge", "Ge", "Ge", "Ge", "Ge", "Ge", "Ge", "Ge", "Ge", "Ge", "Ge", "Ge", "Ge", "Ge", "Ge", "Ge", "Ge", "Ge", "Ge", "Ge", "Ge", "Ge", "Ge", "Ge", "Ge", "Ge", "Ge", "Ge", "Ge", "Ge", "Ge", "Ge", "Ge", "Ge", "Ge", "Ge", "Ge", "Ge", "Ge", "Ge", "Ge", "Ge", "Ge", "Ge", "Ge", "Ge", "Ge", "Ge", "Ge", "Ge", "Ge", "Ge", "Ge", "Ge", "Ge", "Ge", "Ge", "Ge", "Ge", "Ge", "La", "La", "La", "La", "S", "S", "La", "S", "S", "S", "La", "S", "La", "La", "S", "La", "La", "S", "S", "S", "La", "La", "La", "La", "La", "S", "S", "S", "S", "S"], "cartesian_positions_angstrom": [[-1.269, 2.425, -18.925], [-2.855, 11.268, -18.752], [-0.458, 8.041, -18.811], [-3.282, 8.461, -18.855], [2.365, 7.644, -18.907], [-4.064, 2.837, -18.896], [-3.697, 5.652, -18.655], [-0.891, 5.218, -18.832], [1.924, 4.835, -18.674], [-6.506, 6.042, -18.771], [2.445, 7.677, -16.046], [-4.023, 2.808, -16.009], [-3.217, 8.549, -15.939], [-0.977, 5.181, -15.867], [-0.409, 8.028, -15.831], [-6.61, 6.038, -15.849], [1.891, 4.844, -15.403], [-3.75, 5.722, -15.194], [-2.804, 11.306, -15.173], [-1.402, 2.391, -14.591], [-4.044, 3.931, -12.924], [0.76, 8.052, -12.855], [-4.785, 7.942, -12.784], [0.61, 3.99, -12.69], [3.41, 8.052, -12.707], [-4.092, 5.942, -11.458], [0.157, 6.068, -11.412], [0.102, 10.018, -11.446], [-4.123, 9.98, -11.429], [-0.011, 2.008, -11.293], [-1.989, 6.084, -10.102], [-2.001, 9.985, -10.097], [-6.011, 5.93, -9.916], [-2.01, 2.114, -9.88], [2.029, 6.03, -9.84], [-2.006, 8.032, -8.597], [-6.023, 3.92, -8.55], [-1.998, 4.134, -8.544], [-6.017, 7.982, -8.511], [2.025, 8.084, -8.497], [-4.012, 4.019, -7.123], [-0.012, 8.044, -7.123], [-3.993, 8.01, -7.118], [0.0, 4.033, -7.098], [4.03, 8.018, -7.088], [0.003, 10.042, -5.687], [-4.017, 6.014, -5.682], [-4.014, 10.019, -5.68], [0.001, 2.013, -5.68], [0.002, 6.04, -5.68], [2.007, 6.02, -4.257], [-2.007, 2.007, -4.257], [-2.007, 6.02, -4.257], [-2.007, 10.033, -4.257], [-6.02, 6.02, -4.257], [2.007, 8.027, -2.838], [-2.007, 4.013, -2.838], [-2.007, 8.027, -2.838], [-6.02, 4.013, -2.838], [-6.02, 8.027, -2.838], [-4.013, 8.027, -1.419], [0.0, 0.0, -1.419], [0.0, 4.013, -1.419], [0.0, 8.027, -1.419], [-4.013, 4.013, -1.419], [-4.013, 10.033, 0.0], [0.0, 2.007, 0.0], [0.0, 6.02, 0.0], [0.0, 10.033, 0.0], [-4.013, 6.02, 0.0], [-2.007, 6.02, 1.419], [-2.007, 10.033, 1.419], [-6.02, 6.02, 1.419], [2.007, 6.02, 1.419], [-2.007, 2.007, 1.419], [-2.007, 8.027, 2.838], [-6.02, 4.013, 2.838], [-6.02, 8.027, 2.838], [2.007, 8.027, 2.838], [-2.007, 4.013, 2.838], [0.0, 4.013, 4.257], [0.0, 8.027, 4.257], [-4.013, 4.013, 4.257], [-4.013, 8.027, 4.257], [0.0, 0.0, 4.257], [-0.022, 6.021, 5.679], [0.012, 10.031, 5.682], [-4.026, 6.023, 5.683], [-4.015, 10.031, 5.68], [0.002, 2.003, 5.687], [1.989, 6.006, 7.086], [-1.998, 10.036, 7.097], [-2.031, 6.003, 7.118], [-6.024, 6.02, 7.124], [-1.996, 2.023, 7.122], [2.053, 8.012, 8.494], [-2.064, 8.025, 8.51], [-5.915, 4.006, 8.545], [1.899, 4.019, 8.549], [-2.013, 4.016, 8.6], [-0.001, 8.007, 9.833], [-7.937, 4.022, 9.884], [-4.12, 8.026, 9.913], [-0.061, 4.011, 10.1], [-3.965, 3.997, 10.1], [-4.036, 10.05, 11.297], [-0.064, 6.138, 11.429], [-0.031, 1.908, 11.453], [0.035, 9.878, 11.405], [-4.11, 6.102, 11.45], [2.014, 6.633, 12.722], [-2.045, 9.425, 12.679], [-2.106, 6.802, 12.768], [-2.002, 1.251, 12.86], [-6.114, 6.054, 12.931], [-3.612, 11.433, 14.602], [1.308, 4.816, 15.22], [-4.281, 5.759, 15.161], [-1.13, 8.148, 15.379], [-3.949, 8.612, 15.848], [-4.819, 2.99, 15.854], [-1.969, 2.425, 15.836], [-1.458, 5.236, 15.926], [0.837, 2.016, 16.007], [1.7, 7.601, 16.056], [-3.957, 8.517, 18.769], [-1.153, 8.117, 18.646], [-4.784, 2.907, 18.824], [0.866, 2.064, 18.893], [-4.35, 5.709, 18.708], [-1.54, 5.295, 18.846], [1.66, 7.677, 18.916], [-1.963, 2.472, 18.822], [1.267, 4.87, 18.734], [-3.564, 11.307, 18.924], [-4.356, 5.689, 21.793], [1.261, 4.885, 21.806], [-1.152, 8.101, 21.718], [-3.558, 11.313, 21.9], [-1.955, 2.478, 21.838], [-3.959, 8.503, 21.753], [1.654, 7.697, 21.887], [-4.766, 2.883, 21.812], [0.856, 2.08, 21.84], [-1.549, 5.288, 21.779]]}, "structure_relaxed_in_r2scan": {"lattice_angstrom": [[4.013, 8.027, 0.0], [-8.027, 4.013, 0.0], [-3.892, -2.37, 43.63]], "species": ["S", "S", "S", "La", "La", "La", "S", "La", "S", "La", "S", "S", "S", "S", "La", "S", "La", "La", "La", "La", "Ge", "Ge", "Ge", "Ge", "Ge", "Ge", "Ge", "Ge", "Ge", "Ge", "Ge", "Ge", "Ge", "Ge", "Ge", "Ge", "Ge", "Ge", "Ge", "Ge", "Ge", "Ge", "Ge", "Ge", "Ge", "Ge", "Ge", "Ge", "Ge", "Ge", "Ge", "Ge", "Ge", "Ge", "Ge", "Ge", "Ge", "Ge", "Ge", "Ge", "Ge", "Ge", "Ge", "Ge", "Ge", "Ge", "Ge", "Ge", "Ge", "Ge", "Ge", "Ge", "Ge", "Ge", "Ge", "Ge", "Ge", "Ge", "Ge", "Ge", "Ge", "Ge", "Ge", "Ge", "Ge", "Ge", "Ge", "Ge", "Ge", "Ge", "Ge", "Ge", "Ge", "Ge", "Ge", "Ge", "Ge", "Ge", "Ge", "Ge", "Ge", "Ge", "Ge", "Ge", "Ge", "Ge", "Ge", "Ge", "Ge", "Ge", "Ge", "Ge", "Ge", "Ge", "Ge", "La", "La", "La", "La", "S", "S", "La", "S", "S", "S", "La", "S", "La", "La", "S", "La", "La", "S", "S", "S", "La", "La", "La", "La", "La", "S", "S", "S", "S", "S"], "cartesian_positions_angstrom": [[-1.266, 2.43, -18.923], [-2.857, 11.267, -18.762], [-0.457, 8.047, -18.791], [-3.28, 8.467, -18.82], [2.368, 7.652, -18.883], [-4.063, 2.845, -18.883], [-3.693, 5.66, -18.652], [-0.892, 5.228, -18.799], [1.929, 4.843, -18.669], [-6.506, 6.044, -18.752], [2.445, 7.692, -16.035], [-4.014, 2.84, -16.014], [-3.211, 8.556, -15.926], [-0.967, 5.206, -15.868], [-0.394, 8.064, -15.784], [-6.613, 6.052, -15.844], [1.881, 4.85, -15.328], [-3.751, 5.73, -15.135], [-2.805, 11.33, -15.115], [-1.424, 2.4, -14.436], [-4.078, 3.926, -12.914], [0.761, 8.046, -12.856], [-4.801, 7.915, -12.763], [0.62, 3.97, -12.654], [3.412, 8.043, -12.686], [-4.079, 5.927, -11.434], [0.142, 6.049, -11.409], [0.078, 10.003, -11.424], [-4.128, 9.961, -11.418], [-0.008, 1.984, -11.266], [-1.991, 6.07, -10.079], [-2.013, 9.979, -10.064], [-6.004, 5.928, -9.893], [-2.017, 2.106, -9.88], [2.015, 6.023, -9.842], [-2.006, 8.018, -8.58], [-6.025, 3.921, -8.53], [-2.002, 4.115, -8.532], [-6.022, 7.982, -8.507], [2.022, 8.075, -8.503], [-4.012, 4.015, -7.111], [-0.008, 8.038, -7.12], [-4.0, 8.007, -7.116], [-0.004, 4.024, -7.095], [4.022, 8.013, -7.086], [0.005, 10.036, -5.684], [-4.018, 6.013, -5.679], [-4.015, 10.014, -5.681], [0.002, 2.007, -5.679], [0.002, 6.033, -5.683], [2.007, 6.02, -4.257], [-2.007, 2.007, -4.257], [-2.007, 6.02, -4.257], [-2.007, 10.033, -4.257], [-6.02, 6.02, -4.257], [2.007, 8.027, -2.838], [-2.007, 4.013, -2.838], [-2.007, 8.027, -2.838], [-6.02, 4.013, -2.838], [-6.02, 8.027, -2.838], [-4.013, 8.027, -1.419], [0.0, 0.0, -1.419], [0.0, 4.013, -1.419], [0.0, 8.027, -1.419], [-4.013, 4.013, -1.419], [-4.013, 10.033, 0.0], [0.0, 2.007, 0.0], [0.0, 6.02, 0.0], [0.0, 10.033, 0.0], [-4.013, 6.02, 0.0], [-2.007, 6.02, 1.419], [-2.007, 10.033, 1.419], [-6.02, 6.02, 1.419], [2.007, 6.02, 1.419], [-2.007, 2.007, 1.419], [-2.007, 8.027, 2.838], [-6.02, 4.013, 2.838], [-6.02, 8.027, 2.838], [2.007, 8.027, 2.838], [-2.007, 4.013, 2.838], [0.0, 4.013, 4.257], [0.0, 8.027, 4.257], [-4.013, 4.013, 4.257], [-4.013, 8.027, 4.257], [0.0, 0.0, 4.257], [-0.022, 6.022, 5.681], [0.01, 10.031, 5.683], [-4.023, 6.024, 5.68], [-4.016, 10.031, 5.679], [0.0, 2.002, 5.684], [1.989, 6.013, 7.086], [-2.0, 10.04, 7.095], [-2.03, 6.009, 7.116], [-6.022, 6.02, 7.113], [-1.999, 2.017, 7.119], [2.051, 8.012, 8.501], [-2.057, 8.032, 8.508], [-5.925, 4.011, 8.534], [1.908, 4.02, 8.531], [-2.021, 4.016, 8.579], [-0.001, 8.02, 9.84], [-7.935, 4.026, 9.883], [-4.111, 8.017, 9.894], [-0.062, 4.024, 10.066], [-3.969, 4.001, 10.078], [-4.046, 10.045, 11.272], [-0.076, 6.14, 11.418], [-0.04, 1.931, 11.424], [0.024, 9.894, 11.404], [-4.112, 6.09, 11.433], [2.013, 6.623, 12.699], [-2.053, 9.417, 12.651], [-2.12, 6.817, 12.758], [-1.997, 1.25, 12.861], [-6.116, 6.093, 12.91], [-3.607, 11.46, 14.432], [1.325, 4.82, 15.154], [-4.274, 5.764, 15.089], [-1.137, 8.16, 15.321], [-3.95, 8.615, 15.844], [-4.797, 2.987, 15.866], [-1.948, 2.406, 15.786], [-1.456, 5.226, 15.918], [0.858, 2.006, 16.013], [1.71, 7.597, 16.048], [-3.955, 8.519, 18.756], [-1.148, 8.114, 18.619], [-4.781, 2.903, 18.802], [0.87, 2.063, 18.871], [-4.345, 5.706, 18.721], [-1.534, 5.298, 18.815], [1.656, 7.677, 18.899], [-1.954, 2.475, 18.8], [1.265, 4.869, 18.746], [-3.562, 11.309, 18.914], [-4.352, 5.692, 21.815], [1.269, 4.888, 21.812], [-1.147, 8.097, 21.734], [-3.558, 11.309, 21.886], [-1.957, 2.472, 21.835], [-3.954, 8.502, 21.75], [1.662, 7.693, 21.889], [-4.763, 2.879, 21.814], [0.86, 2.081, 21.842], [-1.542, 5.287, 21.778]]}}, {"contact_face": "(110)", "contact_strains_percent": [2.2, -3.6], "area_angstrom2": 96.6, "formula": "Ge96La31S28", "electron_barrier_eV": 0.33, "hole_barrier_eV": 0.32, "interface_energy_J_per_m2": 0.82, "rough_electron_barriers_at_the_semiconductors_upper_and_lower_faces_from_the_field_in_its_middle_eV": [0.23, 0.42], "k_mesh": [4, 2, 1], "largest_force_eV_per_angstrom": 0.092, "relaxation_settled": true, "thickest_mixed_layer_angstrom": 0.0, "contact_atoms": 59, "contact_atoms_over_3.6_angstrom_from_the_semiconductors": 44, "structure_from_the_learned_potential": {"lattice_angstrom": [[8.027, 0.0, 0.0], [0.0, 12.04, 0.0], [-0.019, 2.554, 38.918]], "species": ["La", "La", "La", "S", "S", "La", "S", "S", "S", "S", "S", "S", "La", "La", "La", "La", "La", "Ge", "Ge", "Ge", "Ge", "Ge", "Ge", "Ge", "Ge", "Ge", "Ge", "Ge", "Ge", "Ge", "Ge", "Ge", "Ge", "Ge", "Ge", "Ge", "Ge", "Ge", "Ge", "Ge", "Ge", "Ge", "Ge", "Ge", "Ge", "Ge", "Ge", "Ge", "Ge", "Ge", "Ge", "Ge", "Ge", "Ge", "Ge", "Ge", "Ge", "Ge", "Ge", "Ge", "Ge", "Ge", "Ge", "Ge", "Ge", "Ge", "Ge", "Ge", "Ge", "Ge", "Ge", "Ge", "Ge", "Ge", "Ge", "Ge", "Ge", "Ge", "Ge", "Ge", "Ge", "Ge", "Ge", "Ge", "Ge", "Ge", "Ge", "Ge", "Ge", "Ge", "Ge", "Ge", "Ge", "Ge", "Ge", "Ge", "Ge", "Ge", "Ge", "Ge", "Ge", "Ge", "Ge", "Ge", "Ge", "Ge", "Ge", "Ge", "Ge", "Ge", "Ge", "La", "La", "Ge", "Ge", "La", "La", "S", "S", "La", "La", "S", "S", "S", "S", "La", "La", "S", "S", "La", "La", "La", "La", "La", "La", "S", "S", "S", "S", "La", "La", "La", "La", "S", "S", "S", "S", "La", "La", "La", "La", "S", "S", "S", "S"], "cartesian_positions_angstrom": [[8.034, 2.747, -16.06], [4.02, 2.748, -16.056], [4.019, 8.807, -15.873], [8.033, 5.783, -15.895], [4.02, 5.764, -15.899], [8.033, 8.804, -15.757], [4.018, 11.814, -15.744], [8.03, 11.798, -15.734], [2.008, 2.8, -14.125], [6.033, 2.8, -14.126], [5.938, 8.698, -13.78], [2.102, 8.697, -13.777], [6.055, 5.639, -13.67], [1.983, 5.64, -13.67], [1.99, 11.997, -13.427], [6.038, 12.001, -13.425], [4.019, 8.331, -11.583], [8.036, 5.793, -11.503], [4.023, 5.246, -11.472], [4.022, 1.662, -11.391], [8.034, 10.784, -11.359], [8.036, 1.379, -11.364], [4.021, 11.18, -11.189], [2.009, 5.917, -10.099], [6.038, 5.922, -10.097], [6.043, 1.909, -9.95], [1.98, 10.267, -9.945], [2.004, 1.909, -9.949], [6.061, 10.27, -9.943], [2.047, 8.047, -8.705], [5.997, 8.05, -8.704], [1.991, 3.973, -8.581], [6.049, 3.974, -8.584], [2.006, 0.06, -8.345], [6.029, 0.062, -8.343], [8.034, 8.026, -7.25], [4.02, 8.03, -7.178], [4.019, 3.998, -7.166], [8.031, 4.01, -7.129], [4.017, 12.046, -6.991], [8.031, 0.016, -6.983], [4.014, 2.041, -5.658], [4.014, 6.009, -5.719], [4.014, 10.004, -5.667], [0.001, 2.043, -5.646], [0.001, 6.034, -5.725], [0.001, 9.992, -5.691], [6.02, 10.033, -4.257], [6.02, 2.007, -4.257], [6.02, 6.02, -4.257], [2.007, 10.033, -4.257], [2.007, 2.007, -4.257], [2.007, 6.02, -4.257], [6.02, 12.04, -2.838], [6.02, 4.013, -2.838], [6.02, 8.027, -2.838], [2.007, 12.04, -2.838], [2.007, 4.013, -2.838], [2.007, 8.027, -2.838], [0.0, 8.027, -1.419], [0.0, 0.0, -1.419], [0.0, 4.013, -1.419], [4.013, 8.027, -1.419], [4.013, 0.0, -1.419], [4.013, 4.013, -1.419], [0.0, 10.033, 0.0], [0.0, 2.007, 0.0], [0.0, 6.02, 0.0], [4.013, 10.033, 0.0], [4.013, 2.007, 0.0], [4.013, 6.02, 0.0], [2.007, 6.02, 1.419], [2.007, 10.033, 1.419], [2.007, 2.007, 1.419], [6.02, 6.02, 1.419], [6.02, 10.033, 1.419], [6.02, 2.007, 1.419], [2.007, 8.027, 2.838], [2.007, 12.04, 2.838], [2.007, 4.013, 2.838], [6.02, 8.027, 2.838], [6.02, 12.04, 2.838], [6.02, 4.013, 2.838], [4.013, 4.013, 4.257], [4.013, 8.027, 4.257], [4.013, 0.0, 4.257], [8.027, 4.013, 4.257], [8.027, 8.027, 4.257], [8.027, 0.0, 4.257], [4.015, 6.026, 5.78], [4.01, 10.032, 5.698], [4.008, 2.001, 5.61], [8.028, 6.026, 5.78], [8.023, 10.032, 5.698], [8.022, 2.001, 5.611], [6.014, 1.928, 6.96], [2.0, 1.928, 6.96], [6.015, 10.055, 7.123], [2.002, 10.054, 7.123], [6.02, 6.027, 7.297], [2.007, 6.027, 7.297], [1.998, 0.043, 8.52], [6.011, 0.043, 8.52], [6.016, 3.741, 8.576], [2.003, 3.741, 8.576], [6.012, 8.218, 8.769], [1.998, 8.218, 8.769], [4.008, 2.862, 9.856], [-0.005, 2.862, 9.855], [4.003, 0.304, 9.988], [8.017, 0.304, 9.988], [4.006, 5.78, 10.116], [8.019, 5.78, 10.115], [4.004, 8.936, 10.123], [8.018, 8.936, 10.123], [6.012, 2.039, 12.066], [1.998, 2.039, 12.066], [1.998, 5.442, 12.268], [6.012, 5.442, 12.268], [1.997, 8.507, 12.348], [6.01, 8.507, 12.348], [6.013, 11.308, 12.765], [1.996, 11.308, 12.764], [8.017, 2.314, 14.333], [4.003, 2.314, 14.332], [8.018, 5.333, 14.402], [4.005, 5.333, 14.402], [8.016, 8.346, 14.526], [4.003, 8.346, 14.525], [4.004, 11.369, 14.704], [8.018, 11.369, 14.708], [1.998, 2.343, 16.622], [1.998, 8.325, 16.68], [6.009, 2.343, 16.622], [6.009, 8.325, 16.68], [6.005, 11.358, 16.777], [6.01, 5.328, 16.515], [2.001, 11.358, 16.777], [1.997, 5.328, 16.515], [8.016, 11.371, 18.856], [8.018, 5.308, 18.654], [4.003, 11.371, 18.869], [4.004, 5.308, 18.653], [4.002, 8.337, 18.768], [4.002, 2.32, 18.756], [8.015, 8.337, 18.767], [8.015, 2.32, 18.754], [6.011, 8.341, 20.847], [6.011, 2.306, 20.881], [1.994, 8.341, 20.847], [1.994, 2.306, 20.881], [1.998, 5.318, 20.766], [1.962, 11.348, 20.994], [6.008, 5.318, 20.767], [6.039, 11.347, 20.994]]}, "structure_relaxed_in_r2scan": {"lattice_angstrom": [[8.027, 0.0, 0.0], [0.0, 12.04, 0.0], [-0.013, 2.575, 38.902]], "species": ["La", "La", "La", "S", "S", "La", "S", "S", "S", "S", "S", "S", "La", "La", "La", "La", "La", "Ge", "Ge", "Ge", "Ge", "Ge", "Ge", "Ge", "Ge", "Ge", "Ge", "Ge", "Ge", "Ge", "Ge", "Ge", "Ge", "Ge", "Ge", "Ge", "Ge", "Ge", "Ge", "Ge", "Ge", "Ge", "Ge", "Ge", "Ge", "Ge", "Ge", "Ge", "Ge", "Ge", "Ge", "Ge", "Ge", "Ge", "Ge", "Ge", "Ge", "Ge", "Ge", "Ge", "Ge", "Ge", "Ge", "Ge", "Ge", "Ge", "Ge", "Ge", "Ge", "Ge", "Ge", "Ge", "Ge", "Ge", "Ge", "Ge", "Ge", "Ge", "Ge", "Ge", "Ge", "Ge", "Ge", "Ge", "Ge", "Ge", "Ge", "Ge", "Ge", "Ge", "Ge", "Ge", "Ge", "Ge", "Ge", "Ge", "Ge", "Ge", "Ge", "Ge", "Ge", "Ge", "Ge", "Ge", "Ge", "Ge", "Ge", "Ge", "Ge", "Ge", "Ge", "La", "La", "Ge", "Ge", "La", "La", "S", "S", "La", "La", "S", "S", "S", "S", "La", "La", "S", "S", "La", "La", "La", "La", "La", "La", "S", "S", "S", "S", "La", "La", "La", "La", "S", "S", "S", "S", "La", "La", "La", "La", "S", "S", "S", "S"], "cartesian_positions_angstrom": [[8.031, 2.747, -16.053], [4.018, 2.746, -16.049], [4.017, 8.763, -15.883], [8.03, 5.765, -15.871], [4.017, 5.745, -15.871], [8.03, 8.775, -15.768], [4.017, 11.791, -15.725], [8.03, 11.784, -15.717], [2.006, 2.765, -14.1], [6.03, 2.766, -14.1], [5.925, 8.692, -13.761], [2.108, 8.693, -13.761], [6.055, 5.6, -13.686], [1.978, 5.6, -13.687], [1.994, 11.977, -13.431], [6.038, 11.978, -13.431], [4.016, 8.333, -11.622], [8.03, 5.716, -11.511], [4.017, 5.213, -11.475], [4.017, 1.664, -11.395], [8.03, 10.762, -11.353], [8.03, 1.391, -11.373], [4.016, 11.174, -11.137], [2.007, 5.921, -10.124], [6.027, 5.922, -10.124], [6.045, 1.932, -9.969], [1.961, 10.267, -9.913], [1.989, 1.932, -9.969], [6.071, 10.266, -9.914], [2.05, 8.037, -8.687], [5.982, 8.038, -8.687], [2.0, 3.988, -8.584], [6.032, 3.989, -8.584], [2.004, 0.092, -8.359], [6.027, 0.092, -8.36], [8.029, 8.03, -7.241], [4.015, 8.039, -7.158], [4.016, 4.002, -7.154], [8.029, 4.019, -7.14], [4.015, 12.053, -6.998], [8.028, 0.02, -6.991], [4.014, 2.043, -5.657], [4.014, 6.012, -5.714], [4.014, 10.012, -5.668], [0.0, 2.05, -5.654], [0.001, 6.035, -5.724], [0.001, 9.998, -5.695], [6.02, 10.033, -4.257], [6.02, 2.007, -4.257], [6.02, 6.02, -4.257], [2.007, 10.033, -4.257], [2.007, 2.007, -4.257], [2.007, 6.02, -4.257], [6.02, 12.04, -2.838], [6.02, 4.013, -2.838], [6.02, 8.027, -2.838], [2.007, 12.04, -2.838], [2.007, 4.013, -2.838], [2.007, 8.027, -2.838], [0.0, 8.027, -1.419], [0.0, 0.0, -1.419], [0.0, 4.013, -1.419], [4.013, 8.027, -1.419], [4.013, 0.0, -1.419], [4.013, 4.013, -1.419], [0.0, 10.033, 0.0], [0.0, 2.007, 0.0], [0.0, 6.02, 0.0], [4.013, 10.033, 0.0], [4.013, 2.007, 0.0], [4.013, 6.02, 0.0], [2.007, 6.02, 1.419], [2.007, 10.033, 1.419], [2.007, 2.007, 1.419], [6.02, 6.02, 1.419], [6.02, 10.033, 1.419], [6.02, 2.007, 1.419], [2.007, 8.027, 2.838], [2.007, 12.04, 2.838], [2.007, 4.013, 2.838], [6.02, 8.027, 2.838], [6.02, 12.04, 2.838], [6.02, 4.013, 2.838], [4.013, 4.013, 4.257], [4.013, 8.027, 4.257], [4.013, 0.0, 4.257], [8.027, 4.013, 4.257], [8.027, 8.027, 4.257], [8.027, 0.0, 4.257], [4.013, 6.02, 5.758], [4.011, 10.024, 5.697], [4.01, 2.005, 5.615], [8.026, 6.02, 5.758], [8.024, 10.024, 5.697], [8.024, 2.005, 5.615], [6.016, 1.913, 6.972], [2.003, 1.913, 6.972], [6.016, 10.031, 7.129], [2.003, 10.031, 7.129], [6.019, 6.032, 7.283], [2.006, 6.032, 7.284], [2.002, 0.028, 8.521], [6.015, 0.028, 8.521], [6.014, 3.745, 8.567], [2.001, 3.745, 8.567], [6.013, 8.212, 8.82], [2.0, 8.212, 8.82], [4.007, 2.851, 9.823], [-0.006, 2.851, 9.823], [4.008, 0.27, 9.989], [8.021, 0.27, 9.989], [4.005, 5.788, 10.159], [8.019, 5.788, 10.159], [4.006, 8.98, 10.127], [8.019, 8.98, 10.128], [6.012, 2.079, 12.078], [2.0, 2.079, 12.078], [1.999, 5.454, 12.257], [6.013, 5.454, 12.257], [1.999, 8.528, 12.384], [6.012, 8.528, 12.384], [6.015, 11.347, 12.728], [1.996, 11.347, 12.728], [8.019, 2.331, 14.317], [4.005, 2.329, 14.316], [8.018, 5.365, 14.391], [4.005, 5.365, 14.39], [8.018, 8.372, 14.517], [4.005, 8.372, 14.518], [4.005, 11.365, 14.682], [8.018, 11.366, 14.688], [1.999, 2.348, 16.606], [1.998, 8.325, 16.678], [6.01, 2.348, 16.606], [6.011, 8.325, 16.678], [6.006, 11.37, 16.778], [6.01, 5.326, 16.518], [2.003, 11.37, 16.778], [1.999, 5.326, 16.518], [8.017, 11.373, 18.862], [8.018, 5.314, 18.643], [4.004, 11.374, 18.884], [4.004, 5.314, 18.646], [4.004, 8.342, 18.761], [4.004, 2.327, 18.746], [8.018, 8.344, 18.759], [8.018, 2.324, 18.742], [6.013, 8.352, 20.847], [6.011, 2.311, 20.88], [1.996, 8.352, 20.848], [1.997, 2.311, 20.88], [1.998, 5.321, 20.745], [1.964, 11.361, 20.985], [6.011, 5.321, 20.745], [6.044, 11.361, 20.985]]}}], "notes_on_the_results": {"notes": ["at electron barriers under 0.28 eV the Fermi level is inside r²SCAN's own conduction band, whose electrons may hold the barrier up", "at hole barriers under 0.02 eV the Fermi level is inside r²SCAN's own valence band, whose holes may hold the barrier up", "the search could add or remove atoms at the chemical potentials given, as if from a reservoir, and the interface energy includes what that gained; had the two crystals been their only source, with pure elements left over, the same cells would give 0.73 J/m², or less if those elements reacted in turn"]}, "run_times": ["structure search with the learned potential PET-MAD, 3 runs (108 to 155 atoms): 373 to 574 s each on 16 vCPUs (AMD EPYC, Intel Xeon).", "r²SCAN relaxation in our DFT code, 3 runs (108 to 155 atoms): 92 to 168 s each on 16 vCPUs (AMD EPYC).", "r²SCAN single point in our DFT code (108 atoms): 592 s on 16 vCPUs (AMD EPYC).", "r²SCAN single point in our DFT code (145 atoms): 123 s on 60 vCPUs (AMD EPYC).", "r²SCAN single point in our DFT code (155 atoms): 168 s on 16 vCPUs (AMD EPYC)."]}